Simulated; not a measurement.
{"formula": "Ca2B2O5", "space_group": "P2_12_12_1", "property": "electric field gradients and quadrupole couplings", "method": {"name": "r²SCAN", "program": "dft", "known_error": "In our tests on 74 crystals, 83 quadrupole couplings of various elements lay typically 10% from the measured ones, and within 25% four times in five, though small ones can be far off."}, "notes": ["The gradients are for atoms at rest. Vzz is the tensor's principal value of largest size. A coupling is the size of eQVzz/h, for the isotope's tabulated quadrupole moment Q (Stone, IAEA, INDC(NDS)-0833, 2021). A site's number counts its element's sites in the structure's order.", "The remaining notes are on the crystal's structure and ground state.", "The gap in r²SCAN is typically 20 to 30% too narrow, by our tests."], "caution": "Some of these results are doubtful; see the notes after them.", "structure": {"cell": {"a": 3.545, "b": 6.342, "c": 19.217}, "sites": [["Ca", "4a", 0.2045, 0.1988, 0.2893], ["Ca", "4a", 0.2027, 0.058, 0.5619], ["B", "4a", 0.1439, 0.4984, 0.5825], ["B", "4a", 0.1845, 0.2841, 0.8437], ["O", "4a", 0.0019, 0.2019, 0.9039], ["O", "4a", 0.1879, 0.5154, 0.3523], ["O", "4a", 0.2007, 0.4422, 0.5153], ["O", "4a", 0.2072, 0.3596, 0.635], ["O", "4a", 0.2094, 0.1745, 0.7832]], "relaxed_in": "r²SCAN", "starting_structure": "a measured one from the Crystallography Open Database"}, "values": {"sites": {"Ca1": {"Vzz_1e21_V_per_m2": -2.23, "asymmetry": 0.85, "isotope": "43Ca", "quadrupole_coupling_size_MHz": 2.2, "highest_NQR_line_MHz": 0.436}, "Ca2": {"Vzz_1e21_V_per_m2": 2.07, "asymmetry": 0.21, "isotope": "43Ca", "quadrupole_coupling_size_MHz": 2.04, "highest_NQR_line_MHz": 0.436}, "B1": {"Vzz_1e21_V_per_m2": 2.68, "asymmetry": 0.41, "Vzz_axis": "at 88° to its shortest bond (to O)", "isotope": "11B", "quadrupole_coupling_size_MHz": 2.63, "highest_NQR_line_MHz": 1.35}, "B2": {"Vzz_1e21_V_per_m2": 2.62, "asymmetry": 0.47, "Vzz_axis": "at 89° to its shortest bond (to O)", "isotope": "11B", "quadrupole_coupling_size_MHz": 2.57, "highest_NQR_line_MHz": 1.33}, "O1": {"Vzz_1e21_V_per_m2": 8.41, "asymmetry": 0.63, "isotope": "17O", "quadrupole_coupling_size_MHz": 5.2, "highest_NQR_line_MHz": 1.46}, "O2": {"Vzz_1e21_V_per_m2": -5.68, "asymmetry": 0.58, "isotope": "17O", "quadrupole_coupling_size_MHz": 3.51, "highest_NQR_line_MHz": 0.996}, "O3": {"Vzz_1e21_V_per_m2": -6.04, "asymmetry": 0.63, "isotope": "17O", "quadrupole_coupling_size_MHz": 3.74, "highest_NQR_line_MHz": 1.05}, "O4": {"Vzz_1e21_V_per_m2": -6.35, "asymmetry": 0.53, "isotope": "17O", "quadrupole_coupling_size_MHz": 3.93, "highest_NQR_line_MHz": 1.12}, "O5": {"Vzz_1e21_V_per_m2": -6.43, "asymmetry": 0.6, "isotope": "17O", "quadrupole_coupling_size_MHz": 3.98, "highest_NQR_line_MHz": 1.12}}}, "ground_state": {"method": "r²SCAN", "program": "dft", "energy_above_hull_meV_per_atom": 0, "magnetic_order": "none"}, "notes_on_the_results": {"notes": ["By Löwdin's projections, B1's p orbital along the axis of Vzz holds 0.54 electrons, and the two across it 0.64 each on average; B2's p orbital along the axis of Vzz holds 0.55 electrons, and the two across it 0.64 each on average. These counts move charge from anions to cations, so they compare only between sites with like neighbours, and to about 0.03 electron. In our tests an imbalance of under 0.2 electron followed the gradient poorly.", "Where the asymmetry is near 1, Vzz's sign and axis say little."]}, "run_times": {"this_property": ["r²SCAN single point with electric field gradients (36 atoms, 90 k-points): 14 s on 16 vCPUs (AMD EPYC).", "r²SCAN single point (36 atoms, 90 k-points): 29 s on 16 vCPUs (AMD EPYC).", "Together these used 11 vCPU-minutes."]}}